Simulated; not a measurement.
{"formula": "C18H12N2O4", "space_group": "P-1", "property": "band gap", "method": {"name": "HSE06, without phonons or spin–orbit coupling, but for the values that name the coupling", "program": "dft", "known_error": "In our tests on crystals of molecules or rare-gas atoms, HSE06's gap was 2 to 4.6 eV narrower than our G₀W₀'s and 3.8 narrower than one measured band gap, though 0.3 above one edge of absorption."}, "notes": ["Coordinates of k are in the reciprocal axes of the conventional cell."], "values": {"band_gap_eV": 4.24, "gap_type": "direct", "valence_top_at": "zone-boundary point k = (0.5, 0, −0.5)", "conduction_bottom_at": "zone-boundary point k = (0.5, 0, −0.5)", "least_direct_gap_eV": 4.24, "band_gap_with_spin_orbit_eV": 4.24}, "structure": {"cell": {"a": 5.629, "b": 6.945, "c": 10.095, "alpha": 105.07, "beta": 105.59, "gamma": 94.86}, "sites": [["C", "2i", 0.0179, 0.2796, 0.0856], ["C", "2i", 0.0586, 0.3378, 0.2417], ["C", "2i", 0.081, 0.8314, 0.2111], ["C", "2i", 0.1549, 0.2692, 0.8784], ["C", "2i", 0.206, 0.324, 0.0267], ["C", "2i", 0.2187, 0.8212, 1.004], ["C", "2i", 0.2677, 0.878, 0.1521], ["C", "2i", 0.3119, 0.284, 0.5235], ["C", "2i", 0.3598, 0.4555, 0.47], ["H", "2i", 0.1177, 0.875, 0.3268], ["H", "2i", 0.2485, 0.5691, 0.505], ["H", "2i", 0.2983, 0.3043, 0.8312], ["H", "2i", 0.3604, 0.8547, 0.9552], ["H", "2i", 0.3892, 0.402, 0.0969], ["H", "2i", 0.4504, 0.9583, 0.2221], ["O", "2i", 0.1015, 0.6623, 0.6988], ["O", "2i", 0.3068, 0.3935, 0.3177], ["N", "2i", 0.2825, 0.1472, 0.5654]], "relaxed_in": "r²SCAN+rVV10", "starting_structure": "a measured one from the Crystallography Open Database"}, "ground_state": {"method": "r²SCAN+rVV10", "program": "dft", "energy_above_hull_meV_per_atom": 294, "band_gap_eV": 3.48, "magnetic_order": "none"}, "notes_on_the_results": {"notes": ["The valence bands are as high at the zone-boundary point k = (0.5, 0, 0), to within 0.01 eV.", "Spin–orbit coupling doesn't change the gap in r²SCAN on this structure, and so is taken not to change HSE06's.", "The remaining notes are on the crystal's structure and ground state.", "Its volume ends 8% smaller than in the measured structure from which it began. The calculation leaves out thermal and zero-point expansion."]}, "run_times": {"this_property": ["HSE06 single point with band energies (36 atoms, 20 k-points, bands at 7 k-points): 20 s on 16 vCPUs (Intel Xeon).", "r²SCAN single point, 2 runs (36 atoms): 5 s (30 k-points) and 8 s (140 k-points) on 16 vCPUs (AMD EPYC).", "r²SCAN single point with band energies, 3 runs (36 atoms, 30 k-points): from 6 s (bands at 45 k-points) to 12 s (bands at 132 k-points) on 16 vCPUs (AMD EPYC), summing to 26 s.", "r²SCAN+SOC single point with band energies (36 atoms, 30 k-points, with a search for the band edges over many further k-points): 13 s on 16 vCPUs (AMD EPYC).", "Together these used 19 vCPU-minutes.", "Of these, the runs added for a study of the band edges with spin–orbit coupling (methods run: r²SCAN, r²SCAN+SOC) used 14 vCPU-minutes.", "A calculation may also rest on runs that weren't added for it."]}}